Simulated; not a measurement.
{"formula": "Y2PtAl6Si4", "space_group": "R-3m", "property": "optical response and colour of a metal", "method": {"name": "r²SCAN", "program": "dft", "known_error": "In our tests on 21 metals, its reflectance near 633 nm missed the measured one by 4 percentage points in the median, but by 19 to 28 in copper, TiN and AuAl₂, and in an earlier test by 38 in VN."}, "notes": ["The spectrum is that of independent particles, without local fields or spin–orbit coupling. The free electrons' damping isn't calculated, but taken as 0.1 eV. The transitions between bands are smeared by 0.1 eV, and their lifetimes, which would smooth peaks and dips, are left out.", "A reflectance is a flat surface's at normal incidence, and the colour is that of its mirror reflection in daylight. They and ε are means over polarisations. The film is free-standing and has that mean ε, and the sunlight is AM1.5G. The sphere is far smaller than the wavelength, and a value for a range is a mean over photon energy. The dip is the lowest clear local minimum from 390 to 750 nm, and its place is only rough.", "The lowest plasmon is taken as the first energy at which ε₁ rises through zero with an ε₂ under 2, or under 5 if that zero is sharp. The strongest peak of energy loss can lie far higher. Over 8 eV ε₁ often grazes zero, so the plasmon can be many eV wide, and another zero could have counted. Its energy hasn't been tested against measurement."], "structure": {"cell": {"a": 4.149, "c": 50.914}, "sites": [["Y", "6c", 0, 0, 0.4336], ["Pt", "3a", 0, 0, 0], ["Al", "6c", 0, 0, 0.0495], ["Al", "6c", 0, 0, 0.1848], ["Al", "6c", 0, 0, 0.3183], ["Si", "6c", 0, 0, 0.1352], ["Si", "6c", 0, 0, 0.2664]], "relaxed_in": "r²SCAN", "starting_structure": "a calculated one, made by putting other elements into a structure from the Materials Project or the Crystallography Open Database and relaxing it with the learned potential PET-OMat"}, "values": {"unscreened_plasma_energy_of_free_electrons_eV": 3.98, "least_unscreened_plasma_energy_over_polarisations_eV": 2.0, "polarisation_of_plasmon_and_onset": "across c", "lowest_plasmon_eV": 16.1, "interband_onset_eV": null, "reflectance_percent": {"450 nm": 45, "550 nm": 53, "633 nm": 54, "650 nm": 53}, "permittivity_at_633_nm": {"ε1": 7.9, "ε2": 25}, "dip_in_reflectance": {"wavelength_nm": 460, "reflectance_percent": 44}, "interband_ε2": {"0.5 eV": 14, "0.75 eV": 16, "1 eV": 21, "1.25 eV": 18, "1.5 eV": 16, "2 eV": 25, "3 eV": 17, "5 eV": 12}, "colour_CIELAB": {"L*": 77, "a*": 1, "b*": 7, "C*": 7}, "sunlight_absorbed_by_an_opaque_piece_percent": 48, "daylight_through_a_10_nm_film_percent": 23, "width_of_hyperbolic_range_eV": 0.15, "absorption_of_a_small_sphere_in_water_um2_per_um3": {"400 to 700 nm": 13, "700 to 1350 nm": 5.7}, "mean_interband_ε2_from_800_to_2500_nm": 18}, "ground_state": {"method": "r²SCAN", "program": "dft", "energy_above_hull_meV_per_atom": 0, "magnetic_order": "none"}, "notes_on_the_results": {"notes": ["The free electrons' plasma energy is 3.98 eV (4.7 across c and 2.0 along c). The plasmon is given for light polarised across c, where the crystal conducts best. That polarisation's ε₁ first rises through zero at 1.22 eV, but with an ε₂ of 16 that is too damped to count as a plasmon. The lowest zero that is sharp, or has little loss, is the plasmon at 16.10 eV.", "Up to 8 eV, the mean ε₂ of the transitions between bands has local peaks of 22 at 1.0 eV, 25 at 2.0 eV and 18 at 2.9 eV. For light polarised across c, the ε₂ of the transitions between bands is already over 1 at 0.3 eV, the lowest energy that is looked at, so no onset is given. A clear window, in which it stays under 1 just above the plasmon, is looked for only where the plasmon lies under 5 eV.", "At 633 nm, depending on the polarisation, it reflects 55% across c and 51% along c, a contrast of 4 points.", "Between 0.5 and 5 eV, a small sphere of it in water absorbs with its most prominent peak at 1.32 eV, where its cross-section for each volume is 6.9 μm² per μm³ and ε is 2.6 + 14i for the polarisation that absorbs most. By 5 eV that cross-section has risen further, to 43. The sphere's plasmon needs ε₁ near −3.5 and a small ε₂.", "From 0.43 eV to 0.58 eV the crystal is hyperbolic: ε₁ is negative for one polarisation and positive for another, and in both larger in size than ε₂. The loss matters least at 0.48 eV, where ε is −67 + 31i across c and 23 + 18i along c. Its lower end is set by the positive ε₁, and just beyond it ε is 15 + 16i along c. Its upper end is set by the positive ε₁, and just beyond it ε is 24 + 24i along c."]}, "run_times": {"this_property": ["r²SCAN single point with independent-particle optics (13 atoms, 242 k-points, 89 empty bands, k·p interpolation between the k-points): 21 min on 4 vCPUs (AMD EPYC)."]}}